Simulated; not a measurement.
{"formula": "Nb2W5", "space_group": "R-3m", "property": "Bader charges", "method": {"name": "r²SCAN, with Bader's analysis of the density", "program": "our DFT code", "known_error": "In our tests on over 100 crystals, our DFT code's and VASP's mean charges of an element differed by 0.01 e in the median, and by about 0.3 e at most, in perchlorates, where our DFT code's match a calculation with all the electrons."}, "notes": ["Sites are numbered by element in the order of the structure's list, and are given only where an element's atoms differ by 0.05 e or more.", "A Bader charge is not an oxidation state: in a salt it's usually smaller, and in an alloy it also counts how the atoms share the space.", "Our own script averages the atoms' charges, and gives any maximum of the density on a bond between two like atoms of a non-metal or metalloid to those atoms.", "Electrons between the atoms, as in an electride, count as an atom's unless the density has a maximum there.", "The values leave out spin–orbit coupling."], "structure": {"cell": {"a": 4.524, "c": 19.447}, "sites": [["Nb", "6c", 0, 0, 0.2856], ["W", "3a", 0, 0, 0], ["W", "6c", 0, 0, 0.1417], ["W", "6c", 0, 0, 0.4309]], "relaxed_in": "r²SCAN", "starting_structure": "a calculated one from the Alexandria database"}, "values": {"mean_charges_e": {"Nb": 0.77, "W": -0.31}, "charges_of_unlike_sites_e": {"W1": -0.51, "W2": -0.19, "W3": -0.33}, "mean_basin_volumes_Å3": {"Nb": 13.8, "W": 17.5}}, "ground_state": {"method": "r²SCAN", "program": "our DFT code", "energy_above_hull_meV_per_atom": 7, "magnetic_order": "none"}, "run_times": {"this_property": ["Our DFT code, r²SCAN single point with Bader charges (7 atoms, 864 k-points): 35 s on 4 vCPUs (AMD EPYC)."]}}